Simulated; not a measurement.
{"formula": "Zr4O5N2", "space_group": "P1", "property": "orbital make-up of the electronic states", "method": {"name": "r²SCAN, with Löwdin's projections of the states", "program": "our DFT code", "known_error": "In our tests on 61 crystals, our DFT code and VASP agreed within 0.05 eV on a centre and 1 point on a share nine times in ten, but another choice of orbitals often changes a share by 10 to 60% of itself, and typically moves a centre by 0.1 eV, or by 0.3 for an early metal's d and 0.7 for a metal's p."}, "notes": ["Our DFT code projects the states on free atoms' orbitals, made orthogonal by Löwdin's method, and our own script averages over energy, so counts and shares are approximate.", "A shell's centre is the mean energy of the middle 80% of its filled states, over all its element's atoms, and its marks are the means around their 10% and 90% points. Its count includes its share of the bonds, so a formally empty shell has one too.", "What a shell has below the lowest energy that is counted, as in the 2s bands of N, O and F, is left out, so its count can be short.", "Energies are from the valence-band top, and states are counted down to −12 eV. A shell may have gaps between its marks, so its centre is a mean and needn't be a level. Weight in a distant band can pull a mark far out, and the centre too.", "The shares of the highest filled and the lowest empty state are means over any states that are degenerate with them. Those within 0.3 eV can differ, since a flatter band nearby can outweigh that state.", "The rest of the states lies in shells that aren't named, such as most elements' outer s, or in no orbital, as between the atoms. Most metals' empty p shells aren't projected on, so their neighbours' counts and shares take in part of that weight.", "The remaining notes are on the crystal's structure and ground state.", "The gap in r²SCAN is typically 20 to 30% too narrow, by our tests."], "values": {"filled_shells": {"Zr 4d": {"electrons_per_atom": 1.8, "centre_eV": -3.5, "lower_mark_eV": -5.3, "upper_mark_eV": -1.1}, "O 2p": {"electrons_per_atom": 4.9, "centre_eV": -3.33, "lower_mark_eV": -5.2, "upper_mark_eV": -1.3}, "N 2p": {"electrons_per_atom": 4.2, "centre_eV": -1.6, "lower_mark_eV": -3.8, "upper_mark_eV": -0.4}}, "shares_within_0.3_eV_of_the_valence_band_top_percent": {"N 2p": 66, "O 2p": 19, "Zr 4d": 10, "the rest": 4}, "shares_within_0.3_eV_of_the_conduction_band_bottom_percent": {"Zr 4d": 88, "O 2p": 6, "N 2p": 3, "the rest": 2}, "shares_of_the_highest_filled_state_percent": {"N 2p": 69, "O 2p": 20, "Zr 4d": 7, "the rest": 4}, "shares_of_the_lowest_empty_state_percent": {"Zr 4d": 90, "O 2p": 5, "N 2p": 3, "the rest": 2}}, "structure": {"cell": {"a": 8.781, "b": 8.805, "c": 8.811, "alpha": 109.35, "beta": 109.51, "gamma": 109.26}, "sites": [["Zr", "1a", 0, 0, 0], ["Zr", "1a", 0.0034, 0.2608, 0.7735], ["Zr", "1a", 0.2106, 0.2032, 0.4728], ["Zr", "1a", 0.2158, 0.4821, 0.2612], ["Zr", "1a", 0.2394, 0.0073, 0.7695], ["Zr", "1a", 0.2589, 0.7171, 0.013], ["Zr", "1a", 0.4569, 0.9554, 0.5013], ["Zr", "1a", 0.4738, 0.1744, 0.2266], ["Zr", "1a", 0.4902, 0.4745, 0.9646], ["Zr", "1a", 0.5096, 0.7127, 0.7313], ["Zr", "1a", 0.7087, 0.4233, 0.7007], ["Zr", "1a", 0.7178, 0.2209, 0.9794], ["Zr", "1a", 0.7286, 0.9477, 0.1983], ["Zr", "1a", 0.7517, 0.709, 0.5199], ["Zr", "1a", 0.9422, 0.4323, 0.476], ["Zr", "1a", 0.973, 0.7229, 0.2742], ["O", "1a", 0.0103, 0.7147, 0.5305], ["O", "1a", 0.1932, 0.7148, 0.227], ["O", "1a", 0.2148, 0.4787, 0.5098], ["O", "1a", 0.2163, 0.9736, 0.5067], ["O", "1a", 0.2334, 0.2445, 0.7408], ["O", "1a", 0.2561, 0.2546, 0.248], ["O", "1a", 0.277, 0.4797, 0.0409], ["O", "1a", 0.434, 0.9268, 0.7343], ["O", "1a", 0.4445, 0.179, 0.4624], ["O", "1a", 0.481, 0.4522, 0.7112], ["O", "1a", 0.5142, 0.9521, 0.2761], ["O", "1a", 0.7191, 0.1865, 0.2196], ["O", "1a", 0.721, 0.7149, 0.2664], ["O", "1a", 0.7349, 0.9749, 0.9636], ["O", "1a", 0.7597, 0.5055, 0.9877], ["O", "1a", 0.7743, 0.7186, 0.7745], ["O", "1a", 0.9422, 0.1786, 0.4828], ["O", "1a", 0.9555, 0.4596, 0.2408], ["O", "1a", 0.9666, 0.9844, 0.7248], ["O", "1a", 0.9919, 0.2427, 0.0052], ["N", "1a", 0.0038, 0.4976, 0.7626], ["N", "1a", 0.2172, 0.9348, 0.9803], ["N", "1a", 0.4711, 0.7158, 0.9587], ["N", "1a", 0.4882, 0.2475, 0.0077], ["N", "1a", 0.4983, 0.7116, 0.4757], ["N", "1a", 0.6956, 0.4426, 0.4579], ["N", "1a", 0.7144, 0.1842, 0.7177], ["N", "1a", 0.9818, 0.9486, 0.2128]], "relaxed_in": "r²SCAN", "starting_structure": "a calculated one from the Alexandria database"}, "ground_state": {"method": "r²SCAN", "program": "our DFT code", "energy_above_hull_meV_per_atom": 7, "magnetic_order": "none"}, "notes_on_the_results": {"notes": ["The remaining notes are on the crystal's structure and ground state.", "Another structure of this formula, one from the Materials Project in space group I4cm, lies 6 meV per atom below the crystal."]}, "run_times": {"this_property": ["Our DFT code, r²SCAN single point with density of states (44 atoms, 4×4×4 k-mesh, 8×8×8 k-mesh for the density of states): 18 min on 16 vCPUs (AMD EPYC)."]}}